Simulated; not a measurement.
{"formula": "Na2ClF6", "space_group": "P2_1/c", "property": "orbital make-up of the electronic states", "method": {"name": "r²SCAN, with Löwdin's projections of the states", "program": "our DFT code", "known_error": "In our tests on 61 crystals, our DFT code and VASP agreed within 0.05 eV on a centre and 1 point on a share nine times in ten, but another choice of orbitals often changes a share by 10 to 60% of itself, and typically moves a centre by 0.1 eV, or by 0.3 for an early metal's d and 0.7 for a metal's p."}, "notes": ["Our DFT code projects the states on free atoms' orbitals, made orthogonal by Löwdin's method, and our own script averages over energy, so counts and shares are approximate.", "A shell's centre is the mean energy of the middle 80% of its filled states, over all its element's atoms, and its marks are the means around their 10% and 90% points. Its count includes its share of the bonds, so a formally empty shell has one too.", "What a shell has below the lowest energy that is counted, as in the 2s bands of N, O and F, is left out, so its count can be short.", "Energies are from the valence-band top, and states are counted down to −12 eV. A shell may have gaps between its marks, so its centre is a mean and needn't be a level. Weight in a distant band can pull a mark far out, and the centre too.", "The shares of the highest filled and the lowest empty state are means over any states that are degenerate with them. Those within 0.3 eV can differ, since a flatter band nearby can outweigh that state.", "The rest of the states lies in shells that aren't named, such as most elements' outer s, or in no orbital, as between the atoms. Most metals' empty p shells aren't projected on, so their neighbours' counts and shares take in part of that weight.", "The remaining notes are on the crystal's structure and ground state.", "r²SCAN can choose the wrong magnetic order, or give one to a crystal that really has none."], "caution": "The crystal's structure or ground state is in some doubt; see the notes after the results.", "structure": {"cell": {"a": 5.902, "b": 5.573, "c": 8.476, "beta": 117.28}, "sites": [["Na", "4e", 0.3433, 0.1076, 0.7928], ["Cl", "2a", 0, 0, 0], ["F", "4e", 0.0519, 0.0547, 0.2217], ["F", "4e", 0.1947, 0.7373, 0.0709], ["F", "4e", 0.3839, 0.1964, 0.0718]], "relaxed_in": "r²SCAN", "starting_structure": "a calculated one from the Alexandria database"}, "values": {"filled_shells": {"Cl 3p": {"electrons_per_atom": 3.1, "centre_eV": -6.32, "lower_mark_eV": -7.7, "upper_mark_eV": -0.7}, "F 2p": {"electrons_per_atom": 5.5, "centre_eV": -2.49, "lower_mark_eV": -5.4, "upper_mark_eV": -1.0}}, "shares_within_0.3_eV_of_the_valence_band_top_percent": {"F 2p": 63, "Cl 3p": 36, "the rest": 1}, "shares_within_0.3_eV_of_the_conduction_band_bottom_percent": {"F 2p": 63, "Cl 3p": 36, "the rest": 1}, "shares_of_the_highest_filled_state_percent": {"F 2p": 63, "Cl 3p": 36, "the rest": 1}, "shares_of_the_lowest_empty_state_percent": {"F 2p": 63, "Cl 3p": 36, "the rest": 1}}, "ground_state": {"method": "r²SCAN", "program": "our DFT code", "energy_above_hull_meV_per_atom": 100, "magnetic_order": "antiferromagnetic", "kind_of_order_is_decided_in_this_method": false}, "notes_on_the_results": {"notes": ["The remaining notes are on the crystal's structure and ground state.", "The magnetic order is undecided, since the lowest states are too close to rank with confidence.", "The gap depends on the order: in r²SCAN and on the same k-points, another state, with a net moment of 1.0 μB per formula unit, has a gap that is 0.16 eV narrower.", "Where a spin is spread over several atoms, as here, the gap in r²SCAN was typically about half of HSE06's in our tests."]}, "run_times": {"this_property": ["Our DFT code, r²SCAN single point with density of states (36 atoms, 45 k-points, 420-point k-mesh for the density of states, spin-polarised): 79 s on 16 vCPUs (Intel Xeon)."]}}